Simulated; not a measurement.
{"formula": "ZrP2O7", "space_group": "Pnnm", "property": "point defect", "of": {"defect": "interstitial Li"}, "method": {"name": "r²SCAN supercell at one k-point, searched from several starting structures in PBEsol, corrected for its size, and set against HSE06's band edges", "program": "VASP 6.6.1, with our DFT code for the band edges and the permittivity, and pydefect 0.10.1 for the correction"}, "notes": ["Charges from +1 to −1 were calculated, in a supercell of 80 atoms whose images lie 10.9 Å apart. There, at one mean-value k-point, away from Γ, VASP relaxed eight defect structures with PBEsol, and then, with r²SCAN, the best at each charge that the defect held. A relaxation stops, often at its first step in the second functional, once it is predicted to gain under 4 meV more in the first or 8 meV in the second, and that gain is counted. One that runs out of steps may have up to 50 meV left. The size correction (after Kumagai and Oba) uses a static permittivity of 7.8 to 8.3 by axis.", "Only its likeliest places were calculated, so a lower one may have been missed. Only the nearest neighbours are listed, so longer bonds may be left out. HSE06 often makes so wide a gap too narrow, by a few tenths of an eV or, in the widest, by over 2 eV, so levels may lie further from one edge or both than is given, and one just inside the true gap may be missed. The edges' error also passes into the formation energies of charged states, and of those with a shallow or localised carrier.", "The remaining notes are on the crystal's structure and ground state.", "A real form can lie above another if it is made at high pressure or temperature. DFT can also misrank two forms, as r²SCAN puts rutile above anatase, and hcp Co above bcc.", "The gap in r²SCAN is typically 20 to 30% too narrow, by our tests."], "caution": "Some of these results are doubtful; see the notes after them.", "structure": {"cell": {"a": 6.797, "b": 8.482, "c": 5.442}, "sites": [["Zr", "2a", 0, 0, 0], ["P", "4g", 0.1889, 0.3932, 0], ["O", "2c", 0, 0.5, 0], ["O", "4g", 0.1189, 0.2242, 0], ["O", "8h", 0.198, 0.933, 0.2691]], "relaxed_in": "r²SCAN", "starting_structure": "a measured one from the Crystallography Open Database"}, "values": {"host_band_gap_eV": 6.07, "stable_charges": [1, 0], "further_charges_may_be_stable": true, "transition_levels": [{"charges": "+1/0", "above_valence_band_eV": 4.63, "below_conduction_band_eV": 1.44, "kind": "electron localised at the defect"}], "formation_energy_with_fermi_level_at_valence_band_top_eV": {"+1": -3.01, "0": 1.62}, "formation_energy_with_fermi_level_in_mid_gap_eV": 0.03, "growth_for_these_energies": {"favours_the_defect": "most", "chemical_potentials_from_elements_at_0_K_eV": {"Li": -2.65}, "in_equilibrium_with": ["elemental P", "solid LiPO₃ from the Materials Project", "solid LiZr₂(PO₄)₃ from the Materials Project"]}, "unpaired_electrons": {"+1": 0, "0": 1}, "capture_of_a_carrier": {"charge_before": 0, "captures": "hole", "zero_phonon_line_eV": 4.63, "relaxation_energy_eV": 1.13, "mean_phonon_energy_meV": 104, "huang_rhys_factor": 10.9, "classical_barrier_to_nonradiative_capture_eV": 2.69, "emission_peak_if_radiative_eV": 3.49, "emission_width_at_300_K_eV": 0.82}}, "ground_state": {"method": "r²SCAN", "program": "our DFT code", "energy_above_hull_meV_per_atom": 19, "magnetic_order": "none"}, "notes_on_the_results": {"notes": ["The perfect crystal gains by a distortion that a defect or a carrier set off in another calculation, so it is probably unstable at 0 K, and these numbers are for the undistorted form.", "Aligned by the mean electrostatic potential, HSE06's valence-band top lies 0.82 eV below r²SCAN's, and its conduction-band bottom 0.35 eV above r²SCAN's, whose gap is 4.90 eV with the supercell's settings. Unless it is said below, a deep level stays put while those edges move, so its depth changes by that edge's shift.", "At the level (+1/0) the electron is localised on a single Zr (one with 6 O neighbours). Its energy is taken from the orbital that it fills, in the distorted cell with that orbital empty, since r²SCAN would spread it out, and moves with the conduction-band bottom from r²SCAN to HSE06. It isn't known whether the defect can turn negative, since no starting structure put a second electron into the first one's distortion.", "At a charge of +1, it has 4 O at 2.14 to 2.21 Å. At a charge of 0 the defect has the localised electron. 88% of its orbital is on one Zr. The Zr's 6 bonds to O, of 2.05 to 2.19 Å, lengthen by between 0.06 and 0.12 Å.", "From its element at 0 K, whatever else that would form, it costs 2.65 eV less.", "At a charge of 0 the defect can capture a hole from the valence-band top, which frees 4.63 eV. The atoms then move, by 2.7 amu^½ Å in mass-weighted distance, and give 1.13 eV to phonons, so the emission peaks at 3.49 eV. Of that relaxation, 0.40 eV is the correction for the cell's size, mostly for the ions' polarisation beyond it. The motion and its forces are only those within the cell. By the forces that set off that motion, the phonons' mean energy is 104 meV, and so the Huang–Rhys factor is 11. That makes the band 0.81 eV wide at half its height in the cold, and 0.82 eV at 300 K. The two states' parabolas cross 2.7 eV up, which is the classical barrier to capture without light. Any error in HSE06's gap passes into these energies. Stiff modes rule the phonons' mean energy, so the Huang–Rhys factor is a lower bound. The hole is taken from its band's edge, though by this method it first traps itself in this crystal, by 0.89 eV, which would lower the zero-phonon line by as much. In our tests in GaN, this method's emission peaks were 0.15 to 0.9 eV too low.", "By this method an electron also traps itself in the perfect crystal, by 0.84 eV, so no more than the rest of its depth binds it to the defect.", "O₂ is taken as no richer than at 1000 K and 1 bar, and all else is at 0 K. With the Fermi level less than 3.01 eV above the valence-band top its energy is below zero, so it would form until it had pushed the Fermi level back.", "The remaining notes are on the crystal's structure and ground state.", "Its volume ends 6% larger than in the measured structure from which it began, which is beyond the usual error.", "The crystal lies 19 meV per atom above another structure of this formula, one built by analogy with a form of HfP₂O₇, in space group P2_1/c."], "on_the_method": {"known_error": "This sort of defect wasn't checked systematically, but donors' levels deeper than 0.1 eV were 0.4 eV from measured ones on average, and anion vacancies' 0.6 eV; formation energies were 0.5 eV off for Schottky and Frenkel pairs, nearly all in halides, and a like calculation of neutral oxygen vacancies was 0.8 eV off."}}, "run_times": {"this_property": ["Our DFT code, r²SCAN single point (20 atoms, 36 k-points): 9 s on 4 vCPUs (Intel Xeon).", "Our DFT code, HSE06 single point with band energies (20 atoms, 24 k-points, bands at 3 k-points): 65 s on 16 vCPUs (Intel Xeon).", "Our DFT code, r²SCAN single point with band energies (20 atoms, 90 k-points, bands at 4 k-points): 20 s on 4 vCPUs (Intel Xeon).", "Our DFT code, r²SCAN DFPT Γ-point phonons, permittivity and Born charges with their ground state (20 atoms, 36 k-points, further k-points of its own for the field's response): 35 s on 16 vCPUs (AMD EPYC).", "pydefect, finite-size charge corrections, 12 runs: 2 to 3 s each on 4 vCPUs (AMD EPYC), summing to 32 s.", "Its runs, timed or not, include those on the perfect crystal, and any on an element, but not those behind its hull of competing phases."]}}